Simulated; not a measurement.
{"formula": "MnIn2I4", "space_group": "P2_1/m", "property": "electric field gradients and quadrupole couplings", "method": {"name": "r²SCAN+U+rVV10 (U = 1.7 eV on Mn)", "program": "dft", "known_error": "In our tests on 74 crystals, none a known magnet or with a U, 83 quadrupole couplings lay typically 10% from the measured ones, but small ones can be far off, and in four salts with nearly degenerate d orbitals Fe's Mössbauer splittings were mostly 1.6 to 3 times too large."}, "notes": ["The gradients are for atoms at rest. Vzz is the tensor's principal value of largest size. A coupling is the size of eQVzz/h, for the isotope's tabulated quadrupole moment Q (Stone, IAEA, INDC(NDS)-0833, 2021). A site's number counts its element's sites in the structure's order.", "Spin–orbit coupling is left out, which can move the gradients at and beside In and I. In our tests it moved some heavy elements' by next to nothing, and Bi's in Bi₂Se₃ by over half.", "The gradients are those of the magnetic state, whose order, uneven filling of the orbitals or slight distortion can give a site a gradient or an asymmetry that the structure's symmetry forbids. Where it makes a site's atoms differ, the largest is given. An NQR line leaves out the hyperfine field of that order, which would split it.", "The remaining notes are on the crystal's structure and ground state.", "In our tests on five chlorides and bromides, the gap in r²SCAN with a U was up to 1.5 eV too narrow.", "With spin–orbit coupling a gap in r²SCAN+U+rVV10 is usually too narrow, so it needn't be nearer the real one than the gap without.", "r²SCAN+U+rVV10 can choose the wrong magnetic order, or give one to a crystal that really has none."], "structure": {"cell": {"a": 7.759, "b": 7.964, "c": 9.341, "beta": 107.54}, "sites": [["Mn", "2e", 0.2265, 0.25, 0.3042], ["In", "2e", 0.7668, 0.25, 0.9401], ["In", "2e", 0.7679, 0.25, 0.4419], ["I", "2e", 0.4179, 0.25, 0.5977], ["I", "2e", 0.4273, 0.25, 0.1138], ["I", "4f", 0.0143, 0.0077, 0.7617]], "relaxed_in": "r²SCAN+U+rVV10 (U = 1.7 eV on Mn)", "starting_structure": "a calculated one from the Alexandria database"}, "values": {"sites": {"Mn": {"Vzz_1e21_V_per_m2": 1.32, "asymmetry": 0.14, "isotope": "55Mn", "quadrupole_coupling_size_MHz": 10.5, "highest_NQR_line_MHz": 3.14}, "In1": {"Vzz_1e21_V_per_m2": -2.05, "asymmetry": 0.3, "isotope": "115In", "quadrupole_coupling_size_MHz": 38.3, "highest_NQR_line_MHz": 6.34}, "In2": {"Vzz_1e21_V_per_m2": 4.01, "asymmetry": 0.38, "isotope": "115In", "quadrupole_coupling_size_MHz": 74.8, "highest_NQR_line_MHz": 12.3}, "I1": {"Vzz_1e21_V_per_m2": 22.1, "asymmetry": 0.36, "Vzz_axis": "towards a neighbouring Mn", "isotope": "127I", "quadrupole_coupling_size_MHz": 368, "highest_NQR_line_MHz": 108}, "I2": {"Vzz_1e21_V_per_m2": 22.6, "asymmetry": 0.44, "Vzz_axis": "towards a neighbouring Mn", "isotope": "127I", "quadrupole_coupling_size_MHz": 376, "highest_NQR_line_MHz": 109}, "I3": {"Vzz_1e21_V_per_m2": 7.18, "asymmetry": 0.19, "Vzz_axis": "towards a neighbouring Mn", "isotope": "127I", "quadrupole_coupling_size_MHz": 119, "highest_NQR_line_MHz": 35.6}}}, "ground_state": {"method": "r²SCAN+U+rVV10", "program": "dft", "energy_above_hull_meV_per_atom": 55, "magnetic_order": "antiferromagnetic"}, "notes_on_the_results": {"notes": ["By Löwdin's projections, I1's p orbital along the axis of Vzz holds 1.72 electrons, and the two across it 1.85 each on average; I2's p orbital along the axis of Vzz holds 1.72 electrons, and the two across it 1.85 each on average; I3's p orbital along the axis of Vzz holds 1.79 electrons, and the two across it 1.76 each on average. These counts move charge from anions to cations, so they compare only between sites with like neighbours, and to about 0.03 electron. In our tests an imbalance of under 0.2 electron followed the gradient poorly."]}, "run_times": {"this_property": ["r²SCAN+U+rVV10 single point with electric field gradients (14 atoms, 72 k-points, spin-polarised): 2.2 min on 16 vCPUs (Intel Xeon).", "r²SCAN+U+rVV10 single point (14 atoms, 72 k-points, spin-polarised): 3.1 min on 16 vCPUs (Intel Xeon).", "Together these used 85 vCPU-minutes."]}}